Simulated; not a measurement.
{"formula": "CaTiSiO5", "space_group": "C2/c", "property": "point defect", "of": {"defect": "N on O's site", "site": ["O", "8f", 0.1013, 0.2125, 0.6169]}, "method": {"name": "DD-RSH-CAM supercell at one k-point, with the atoms held where r²SCAN left them after a search in PBEsol, and corrected for its size", "program": "VASP 6.6.1, with our DFT code for the band gap and the permittivities, and pydefect 0.10.1 for the correction", "known_error": "Four deep acceptors' levels were 0.4 to 1.2 eV deeper than measured."}, "notes": ["The remaining notes are on the crystal's structure and ground state.", "A measured crystal that otherwise matches it is reported with a distortion to a lower symmetry, which the calculated one lacks.", "In a wide-gap oxide of Ti, V, Nb, Ta, Mo or W, the gap in r²SCAN is typically 0 to 15% below the measured edge of absorption, by our tests."], "caution": "Some of these results are doubtful; see the notes after them.", "values": {"host_band_gap_eV": 6.35, "stable_charges": [3, 2, -1], "further_charges_may_be_stable": true, "transition_levels": [{"charges": "+3/+2", "above_valence_band_eV": 1.82, "below_conduction_band_eV": 4.53}, {"charges": "+2/-1", "above_valence_band_eV": 3.1, "below_conduction_band_eV": 3.25}]}, "structure": {"cell": {"a": 6.574, "b": 8.697, "c": 7.038, "beta": 113.81}, "sites": [["Ca", "4e", 0, 0.3296, 0.25], ["Ti", "4a", 0, 0, 0], ["Si", "4e", 0, 0.681, 0.25], ["O", "4e", 0, 0.0702, 0.25], ["O", "8f", 0.1013, 0.2125, 0.6169], ["O", "8f", 0.1853, 0.4352, 0.9102]], "relaxed_in": "r²SCAN", "starting_structure": "a calculated one from the Materials Project"}, "ground_state": {"method": "r²SCAN", "program": "our DFT code", "energy_above_hull_meV_per_atom": 0, "magnetic_order": "none"}, "notes_on_the_results": {"notes": ["Charges from +3 to −1 were calculated, in a supercell of 80 atoms whose images lie 9.9 Å apart. There, at one mean-value k-point, away from Γ, VASP relaxed 17 defect structures with PBEsol, and then, with r²SCAN, the best at each charge that the defect held. A relaxation stops, often at its first step in the second functional, once it is predicted to gain under 4 meV more in the first or 8 meV in the second, and that gain is counted. One that runs out of steps may have up to 50 meV left. The size correction (after Kumagai and Oba) uses a static permittivity of 13 to 191 by axis. Of three sites it is on the one that is lowest at a charge of −1, by 0.09 and 0.40 eV in PBEsol. Its other charges were started only there, and on another site its levels may differ.", "VASP then ran DD-RSH-CAM on five of the defect's structures and on the perfect cell, with the atoms held. Those are the states that were stable in r²SCAN or might become so, and the hybrid hasn't tested any other charge. The valence-band top is the perfect cell's highest level, moved by r²SCAN's step from its k-point to the true top, and the gap of 6.4 eV is DD-RSH-CAM's by our DFT code. DD-RSH-CAM's share of exact exchange falls from 100% at short range to 24% at long range, which is the inverse of the crystal's electronic permittivity, and is half way between at 0.3 Å. Where a band edge is made of d levels whose shell isn't full, DD-RSH-CAM's gap can be far too wide: by 1 to 3 eV in the monoxides from MnO to NiO (Liu et al., 2020, J. Phys.: Condens. Matter 32, 015502). In our tests it is 0.7 eV too wide in TiO₂, whose shell is empty, and in LiCoO₂, whose cobalt has no moment, it is 6.5 eV where HSE06 gives 4.2.", "As the Fermi level rises through the gap, the defect's charge goes from +3 to +2, then −1. (+3/+2) lies 1.82 eV above the valence-band top and 4.53 eV below the conduction-band bottom. (+2/−1) lies 3.10 eV above the valence-band top and 3.25 eV below the conduction-band bottom. It takes more than one electron at once, but there the charge +1 lies 0.01 eV higher and 0 lies 0.05 eV higher, so near that a negative U isn't shown.", "Counting from the valence-band top, the study from r²SCAN's energies, in HSE06's gap of 4.7 eV, has (+3/+2) at 1.17 eV; (+2/−1) at 2.04 eV. That puts (+3/+2) 3.52 eV and (+2/−1) 2.65 eV below HSE06's conduction-band bottom.", "At a charge of −1, it has 1 Si at 1.67 Å, 1 Ti at 1.84 Å and 2 Ca at 2.42 to 2.50 Å, where O had 1 Si at 1.64 Å, 1 Ti at 2.02 Å and 2 Ca at 2.43 to 2.60 Å. At a charge of +2, with one unpaired electron and 91% of the atoms' spin on one N and one O, it has 1 O at 1.34 Å, 1 Si at 1.82 Å and 1 Ti at 2.09 Å, where O had 1 Si at 1.64 Å, 1 Ti at 2.02 Å and 1 Ca at 2.43 Å (of which 1 Ca is now 2.70 Å away), and lies 0.7 Å off the site, and one O atom has moved 0.9 Å towards the defect's site. At a charge of +3, it has 1 O at 1.25 Å, where O had 1 Si at 1.64 Å, 1 Ti at 2.02 Å and 1 Ca at 2.43 Å (of which 1 Ca is now 2.67 Å away, 1 Ti is now 2.88 Å away and 1 Si is now 1.85 Å away), and lies 0.7 Å off the site, and one O atom has moved 1.2 Å towards the defect's site.", "At a charge of +3, DD-RSH-CAM leaves a force of 2.8 eV/Å, net of any in the perfect cell, on an atom, so that state might gain up to some tenths of an eV by relaxing.", "No charge more positive than +3 was calculated, though it may reach one, so a level may be missing. Only the nearest neighbours are listed, so longer bonds may be left out."]}, "run_times": {"this_property": ["Our DFT code, r²SCAN DFPT permittivity and Born charges with their ground state (16 atoms, 48 k-points, further k-points of its own for the field's response): 12 s on 16 vCPUs (AMD EPYC).", "Our DFT code, RPA@r²SCAN dielectric matrix at one q-point with its ground state (16 atoms, 3 k-points, 768 empty bands, 150 eV screening cutoff): 13 s on 16 vCPUs (Intel Xeon).", "Our DFT code, DD-RSH-CAM single point (16 atoms, 30 k-points): 47 s on 16 vCPUs (Intel Xeon).", "Our DFT code, DD-RSH-CAM's screened stand-in single point with band energies (16 atoms, 30 k-points, bands at 5 k-points): 41 s on 16 vCPUs (AMD EPYC).", "Our DFT code, r²SCAN single point (16 atoms, 48 k-points): 8 s on 4 vCPUs (AMD EPYC).", "Our DFT code, HSE06 single point with band energies (16 atoms, 30 k-points, bands at 5 k-points): 61 s on 16 vCPUs (AMD EPYC).", "Our DFT code, r²SCAN single point with band energies (16 atoms, 120 k-points, bands at 4 k-points): 12 s on 4 vCPUs (AMD EPYC).", "Our DFT code, r²SCAN DFPT Γ-point phonons, permittivity and Born charges with their ground state (16 atoms, 48 k-points, further k-points of its own for the field's response): 27 s on 16 vCPUs (AMD EPYC).", "Our DFT code, r²SCAN DFPT Γ-point phonons with their ground state (16 atoms, 245 k-points): 56 s on 16 vCPUs (AMD EPYC).", "pydefect, finite-size charge corrections, 22 runs: 2 to 5 s each on 4 vCPUs (AMD EPYC), summing to 81 s.", "Its runs, timed or not, include those on the perfect crystal, and the semilocal search for the defect's structures."]}}